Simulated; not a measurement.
{"formula": "Ba2CuGe2O7", "space_group": "P-42_1m", "property": "electric field gradients and quadrupole couplings", "method": {"name": "r²SCAN", "program": "dft", "known_error": "In our tests on 74 crystals, none a known magnet or with a U, 83 quadrupole couplings lay typically 10% from the measured ones, but small ones can be far off, and in four salts with nearly degenerate d orbitals Fe's Mössbauer splittings were mostly 1.6 to 3 times too large."}, "notes": ["The gradients are for atoms at rest. Vzz is the tensor's principal value of largest size. A coupling is the size of eQVzz/h, for the isotope's tabulated quadrupole moment Q (Stone, IAEA, INDC(NDS)-0833, 2021). A site's number counts its element's sites in the structure's order.", "The gradients are those of the magnetic state, whose order, uneven filling of the orbitals or slight distortion can give a site a gradient or an asymmetry that the structure's symmetry forbids. Where it makes a site's atoms differ, the largest is given. An NQR line leaves out the hyperfine field of that order, which would split it.", "The remaining notes are on the crystal's structure and ground state.", "r²SCAN can choose the wrong magnetic order, or give one to a crystal that really has none."], "caution": "The crystal's structure or ground state is in some doubt; see the notes after the results.", "values": {"sites": {"Ba": {"Vzz_1e21_V_per_m2": -13.3, "asymmetry": 0.25, "isotope": "137Ba", "quadrupole_coupling_size_MHz": 75.9, "highest_NQR_line_MHz": 38.4}, "Cu": {"Vzz_1e21_V_per_m2": -17.7, "asymmetry": 0.0, "Vzz_axis": "along c", "isotope": "63Cu", "quadrupole_coupling_size_MHz": 94.3, "highest_NQR_line_MHz": 47.1}, "Ge": {"Vzz_1e21_V_per_m2": 8.81, "asymmetry": 0.57, "isotope": "73Ge", "quadrupole_coupling_size_MHz": 41.7, "highest_NQR_line_MHz": 6.77}, "O1": {"Vzz_1e21_V_per_m2": 9.58, "asymmetry": 0.49, "isotope": "17O", "quadrupole_coupling_size_MHz": 5.93, "highest_NQR_line_MHz": 1.71}, "O2": {"Vzz_1e21_V_per_m2": 9.63, "asymmetry": 0.05, "isotope": "17O", "quadrupole_coupling_size_MHz": 5.96, "highest_NQR_line_MHz": 1.79}, "O3": {"Vzz_1e21_V_per_m2": 8.39, "asymmetry": 0.71, "isotope": "17O", "quadrupole_coupling_size_MHz": 5.19, "highest_NQR_line_MHz": 1.44}}}, "structure": {"cell": {"a": 8.513, "c": 5.418}, "sites": [["Ba", "4e", 0.1664, 0.6664, 0.4922], ["Cu", "2a", 0, 0, 0], ["Ge", "4e", 0.3615, 0.8615, 0.0226], ["O", "2c", 0, 0.5, 0.8497], ["O", "4e", 0.3667, 0.8667, 0.7045], ["O", "8f", 0.0816, 0.1856, 0.8355]], "relaxed_in": "r²SCAN", "starting_structure": "a calculated one from the Materials Project"}, "ground_state": {"method": "r²SCAN", "program": "dft", "energy_above_hull_meV_per_atom": 29, "magnetic_order": "antiferromagnetic"}, "notes_on_the_results": {"notes": ["By Löwdin's projections, Cu's d orbitals hold 9.27 electrons, and dxy + dx²−y² − (dxz + dyz)/2 − dz² is −0.64, with z along the axis of Vzz. These counts move charge from anions to cations, so they compare only between sites with like neighbours, and to about 0.03 electron. A positive imbalance makes Vzz more positive, but uneven p orbitals, which aren't counted, often outweigh it.", "The remaining notes are on the crystal's structure and ground state.", "In rougher runs, whose k-points may differ, another magnetic order has nearly the lowest one's energy, and a gap in r²SCAN that is about 0.3 eV narrower.", "Without a U, the gap in r²SCAN of a compound with moments on an open d shell can be several times too narrow."]}, "run_times": {"this_property": ["r²SCAN single point with electric field gradients (24 atoms, 90 k-points, spin-polarised): 43 s on 16 vCPUs (AMD EPYC).", "r²SCAN single point (24 atoms, 90 k-points, spin-polarised): 48 s on 16 vCPUs (AMD EPYC).", "Together these used 24 vCPU-minutes."]}}